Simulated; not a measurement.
{"formula": "Ag7Zn5In", "space_group": "Imm2", "property": "electric field gradients and quadrupole couplings", "method": {"name": "r²SCAN", "program": "dft", "known_error": "In our tests on 74 crystals, 83 quadrupole couplings of various elements lay typically 10% from the measured ones, and within 25% four times in five, though small ones can be far off."}, "notes": ["The gradients are for atoms at rest. Vzz is the tensor's principal value of largest size. A coupling is the size of eQVzz/h, for the isotope's tabulated quadrupole moment Q (Stone, IAEA, INDC(NDS)-0833, 2021). A site's number counts its element's sites in the structure's order.", "Spin–orbit coupling is left out, which can move the gradients at and beside In. In our tests it moved some heavy elements' by next to nothing, and Bi's in Bi₂Se₃ by over half."], "values": {"sites": {"Ag1": {"Vzz_1e21_V_per_m2": 3.51, "asymmetry": 0.01}, "Ag2": {"Vzz_1e21_V_per_m2": 2.75, "asymmetry": 0.59}, "Ag3": {"Vzz_1e21_V_per_m2": -5.39, "asymmetry": 0.35}, "Ag4": {"Vzz_1e21_V_per_m2": -4.4, "asymmetry": 0.04}, "Ag5": {"Vzz_1e21_V_per_m2": -2.0, "asymmetry": 0.56}, "Zn1": {"Vzz_1e21_V_per_m2": -3.46, "asymmetry": 0.08, "isotope": "67Zn", "quadrupole_coupling_size_MHz": 10.2, "highest_NQR_line_MHz": 3.06}, "Zn2": {"Vzz_1e21_V_per_m2": 4.82, "asymmetry": 0.59, "isotope": "67Zn", "quadrupole_coupling_size_MHz": 14.2, "highest_NQR_line_MHz": 4.02}, "In": {"Vzz_1e21_V_per_m2": 4.96, "asymmetry": 0.55, "Vzz_axis": "along c (towards a neighbouring Ag)", "isotope": "115In", "quadrupole_coupling_size_MHz": 92.6, "highest_NQR_line_MHz": 15.0}}}, "structure": {"cell": {"a": 5.169, "b": 9.063, "c": 9.317}, "sites": [["Ag", "2a", 0, 0, 0], ["Ag", "2a", 0, 0, 0.2975], ["Ag", "2b", 0, 0.5, 0.3753], ["Ag", "4d", 0, 0.3034, 0.1431], ["Ag", "4d", 0, 0.3437, 0.648], ["Zn", "2b", 0, 0.5, 0.9123], ["Zn", "8e", 0.2493, 0.2461, 0.3965], ["In", "2a", 0, 0, 0.6433]], "relaxed_in": "r²SCAN", "starting_structure": "a calculated one from the Alexandria database"}, "ground_state": {"method": "r²SCAN", "program": "dft", "energy_above_hull_meV_per_atom": 41, "magnetic_order": "none"}, "notes_on_the_results": {"notes": ["By Löwdin's projections, In's p orbital along the axis of Vzz holds 0.94 electrons, and the two across it 0.97 each on average. These counts move charge from anions to cations, so they compare only between sites with like neighbours, and to about 0.03 electron. In our tests an imbalance of under 0.2 electron followed the gradient poorly.", "At Ag1, Ag2, Ag3, Ag4, Ag5, Zn1 and Zn2, a coarser mesh of k-points may change the gradient by up to a quarter, or by 0.04 × 10²¹ V/m² where it is small."]}, "run_times": {"this_property": ["r²SCAN single point with electric field gradients, 2 runs (13 atoms): 19 s (500 k-points) and 27 s (864 k-points) on 16 vCPUs (AMD EPYC).", "r²SCAN single point (13 atoms, 500 k-points): 33 s on 16 vCPUs (AMD EPYC).", "Together these used 21 vCPU-minutes."]}}